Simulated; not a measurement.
{"formula": "V9S8", "space_group": "P1", "property": "piezoelectric response", "method": {"name": "r²SCAN+U (U = 1 eV on V), from the Berry phases and stresses of strained cells, the Born charges and the vibrations at Γ, at 0 K, with those charges from Berry phases, and with the electronic permittivity in HSE06, in its magnetic order", "program": "dft", "known_error": "In our tests of r²SCAN on three crystals like wurtzite, d₃₃ was 2 to 20% from the measured one, and a soft crystal's coefficients, or those whose electrons' and atoms' parts largely cancel, can be much further off; none of those tests was on a magnet or was in r²SCAN+U."}, "notes": ["Perturbation theory here doesn't take r²SCAN with spin, so the electronic permittivity, on which k² and g rest in part, is HSE06's. In our tests HSE06's electronic permittivity was 5% below the measured one in MnO, and 7 to 25% below PBEsol+U's in four oxides.", "The coefficients are the independent ones of one domain, in Voigt's notation, with x along a and y in the plane of a and b. e is for a held strain, and d for a free crystal. Both change sign in the inverted crystal.", "The remaining notes are on the crystal's structure and ground state.", "r²SCAN can choose the wrong magnetic order, or give one to a crystal that really has none."], "caution": "Some of these results are doubtful; see the notes after them.", "values": {"largest_longitudinal_e_C_per_m2": 1.81, "largest_longitudinal_d_pC_per_N": 21.5, "largest_shear_d_pC_per_N": 37.8, "size_of_hydrostatic_d_pC_per_N": 6.6, "largest_longitudinal_g_mV_m_per_N": 68.6, "largest_thickness_coupling_k2_percent": 8.5, "largest_shear_thickness_coupling_k2_percent": 9.6, "largest_clamped_film_e31f_C_per_m2": 1.28, "largest_harvesting_figure_GPa": 7.3, "e_C_per_m2": {"e11": 0.43, "e12": -0.01, "e13": -0.04, "e14": 0.24, "e15": -0.59, "e16": -0.17, "e21": -0.16, "e22": -0.23, "e23": -0.06, "e24": -0.09, "e25": 0.12, "e26": 0.03, "e31": -0.8, "e32": -0.38, "e33": -0.27, "e34": -0.53, "e35": 0.95, "e36": 0.2}, "d_pC_per_N": {"d11": 3.8, "d12": -2.1, "d13": -1.1, "d14": 12.5, "d15": -13.1, "d16": -6.1, "d21": -0.9, "d22": -1.5, "d23": -0.1, "d24": -3.9, "d25": 2.5, "d26": 1.1, "d31": -5.8, "d32": 0.3, "d33": -0.5, "d34": -25.5, "d35": 20.7, "d36": 7.7}}, "structure": {"cell": {"a": 6.93, "b": 6.479, "c": 6.722, "alpha": 87.77, "beta": 75.42, "gamma": 73.97}, "sites": [["V", "1a", 0, 0, 0], ["V", "1a", 0.0323, 0.6401, 0.2368], ["V", "1a", 0.1411, 0.8185, 0.6022], ["V", "1a", 0.1812, 0.4468, 0.8467], ["V", "1a", 0.368, 0.7227, 0.9215], ["V", "1a", 0.4922, 1.0349, 0.006], ["V", "1a", 0.5357, 0.6429, 0.2444], ["V", "1a", 0.6436, 0.8129, 0.6068], ["V", "1a", 0.8158, 0.7219, 0.9168], ["S", "1a", 0.2119, 0.9256, 0.2532], ["S", "1a", 0.3024, 0.0659, 0.7354], ["S", "1a", 0.3701, 0.4041, 0.1237], ["S", "1a", 0.4626, 0.537, 0.59], ["S", "1a", 0.7017, 0.931, 0.2573], ["S", "1a", 0.7951, 0.0646, 0.7405], ["S", "1a", 0.8755, 0.3964, 0.1113], ["S", "1a", 0.9711, 0.5392, 0.5873]], "relaxed_in": "r²SCAN", "starting_structure": "a guess, made by putting other elements into another crystal's structure, and relaxing or resizing it with learned potentials"}, "ground_state": {"method": "r²SCAN", "program": "dft", "energy_above_hull_meV_per_atom": 137, "magnetic_order": "antiferromagnetic"}, "notes_on_the_results": {"notes": ["Those differ slightly, which adds to the error of any difference between the runs, and can by itself fail a check.", "In r²SCAN the gap is under 0.3 eV, so the crystal was relaxed again in r²SCAN+U, with a U of 1 eV on V. These results are for that crystal, and the structure that is given is the one from which it began. The new cell is 7.0% larger, and its gap on the k-mesh is 0.43 eV.", "Elastic constants, with the atoms free and no field: C₁₁ = 133, C₁₂ = 24.2, C₁₃ = 31.9, C₂₂ = 111, C₂₃ = 12.4, C₃₃ = 154, C₄₄ = 22.1, C₅₅ = 46.9 and C₆₆ = 34.2 GPa, among others.", "The longitudinal e is largest in size along (x, y, z) = (−0.68, 0.29, 0.68), at −1.81 C/m². Of that, −0.83 comes from the electrons with the atoms held, and −0.98 from the atoms' shifts.", "A plate's most nearly longitudinal thickness vibration has a coupling k² of up to 8.5%, with the plate's normal along (x, y, z) = (−0.59, 0.56, 0.58). Along it, the static permittivity with the cell held is 28.5, and the stiffness against stretching is 110 GPa. A shear thickness vibration's k² is up to 9.6%, with the normal along (x, y, z) = (−0.12, 0.39, 0.91). Its motion is along (x, y, z) = (0.88, −0.42, 0.22), with an e of 1.11 C/m² in size and a stiffness at zero field of 43.8 GPa. The static permittivity along that normal is 30.0.", "In a film that its substrate holds in the plane, the transverse coefficient e₃₁,f, which is the charge on its faces for a stretch in the plane, is up to 1.28 C/m² in size, with the film's normal along (x, y, z) = (−0.77, 0.22, 0.60). With that normal, e₃₁,f is +1.28 C/m² for a stretch along (x, y, z) = (0.49, −0.39, 0.78), against +0.26 for one across that. Of the +1.28, +0.51 comes from the electrons with the atoms held, and +0.77 from the atoms' shifts. The harvesting figure e₃₁,f²/ε is up to 7.3 GPa, with the normal along (x, y, z) = (0.32, −0.22, 0.92), where e₃₁,f is 1.22 C/m² in size and the film's relative permittivity is 23.1.", "In size, the largest longitudinal d is 21.5 pC/N, along (x, y, z) = (−0.60, 0.41, 0.69). The largest voltage coefficient g of a plate with electrodes on its faces, which is d over the free crystal's permittivity, both along its normal, is 68.6 mV m/N, along (x, y, z) = (−0.53, 0.61, 0.58). The largest shear coefficient of any cut is 37.8 pC/N in size, with the field along (x, y, z) = (−0.32, −0.07, 0.94), and the shear in a plane that contains the field. The hydrostatic coefficient, which is the polarisation that an equal pressure on all sides gives, is 6.6 pC/N in size.", "For comparison, the crystal was relaxed again and calculated wholly in PBEsol, with a U of 2.4 eV on V. Against the new cell's, its volume there is 3.5% smaller. Its gap on the k-mesh is then 0.39 eV. That gives a largest longitudinal e of 1.41 C/m² and d of 14.4 pC/N. That relaxation, and any run in PBEsol with phonons or Berry phases, count in this record's times, but not in its values.", "The remaining notes are on the crystal's structure and ground state.", "The crystal's relaxation moved far from the starting structure.", "Calculated moments can open a gap as narrow as this crystal's in one that is really a metal, as r²SCAN's do in TaSe₂, though a real gap may also be wider."]}, "run_times": {"this_property": ["r²SCAN+U single point, 10 runs (34 atoms, spin-polarised): from 23 s (24 k-points) to 1.8 min (96 k-points) on 16 vCPUs (AMD EPYC), summing to 7.6 min.", "r²SCAN+U search for the lowest filling of the orbitals (34 atoms, 8 k-points, spin-polarised, light settings): 25 s on 16 vCPUs (AMD EPYC).", "r²SCAN+U relaxation (34 atoms, 45 k-points, spin-polarised, 8 steps): 2.2 min on 16 vCPUs (AMD EPYC).", "r²SCAN+U single point with band energies, 3 runs (34 atoms, 72 k-points, spin-polarised): from 77 s (bands at 15 k-points) to 3.3 min (bands at 101 k-points) on 16 vCPUs (AMD EPYC), summing to 6.6 min.", "r²SCAN+U finite-difference Γ-point phonons with their ground state (34 atoms, 72 k-points, spin-polarised): 2.2 h on 16 vCPUs (AMD EPYC).", "r²SCAN+U single point with Berry-phase polarisation, 103 runs (34 atoms, 96 k-points, spin-polarised): 13 to 27 min each on 16 vCPUs (AMD EPYC), summing to 30 h.", "HSE06 single point (34 atoms, 18 k-points, spin-polarised): 57 min on 16 vCPUs (AMD EPYC).", "HSE06 DFPT permittivity and Born charges with their ground state (34 atoms, 18 k-points, further k-points of its own for the field's response, spin-polarised): 55 min on 32 vCPUs (AMD EPYC).", "r²SCAN+U single point with Berry-phase polarisation, 13 runs (34 atoms, 175 k-points, spin-polarised): 2.1 to 3.8 min each on 16 vCPUs (AMD EPYC), summing to 42 min.", "PBEsol+U single point, 10 runs (34 atoms, spin-polarised): from 24 s (24 k-points) to 1.8 min (96 k-points) on 16 vCPUs (AMD EPYC), summing to 6.5 min.", "PBEsol+U search for the lowest filling of the orbitals (34 atoms, 8 k-points, spin-polarised, light settings): 79 s on 4 vCPUs (AMD EPYC).", "PBEsol+U relaxation (34 atoms, 36 k-points, spin-polarised, 7 steps): 2.0 min on 16 vCPUs (AMD EPYC).", "PBEsol+U single point with band energies, 2 runs (34 atoms, 80 k-points, spin-polarised): 3.0 min (bands at 52 k-points) and 3.4 min (bands at 155 k-points) on 16 vCPUs (AMD EPYC).", "PBEsol+U DFPT Γ-point phonons, permittivity and Born charges with their ground state (34 atoms, 80 k-points, further k-points of its own for the field's response, spin-polarised): 32 min on 16 vCPUs (AMD EPYC).", "PBEsol+U single point with Berry-phase polarisation, 13 runs (34 atoms, 175 k-points, spin-polarised): 2.0 to 2.9 min each on 16 vCPUs (AMD EPYC), summing to 31 min.", "Together these used 600 vCPU-hours."]}}